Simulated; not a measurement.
{"formula": "Na4WO5", "space_group": "P-1", "property": "elastic stiffness", "method": {"name": "r²SCAN, from the stresses under strains of about 1% with the atoms relaxed, at 0 K", "program": "our DFT code", "known_error": "In our tests of r²SCAN on semiconductors and insulators without moments, the bulk modulus was typically 6% from the measured one (167 crystals), and the shear modulus 4%, mostly too high (57)."}, "notes": ["The constants are the independent ones, in Voigt's notation, with x along a and y in the plane of a and b.", "The first three moduli are a polycrystal's, as Hill's means of Reuss's and Voigt's bounds, and they give the sound speeds and the Debye temperature. The hydrostatic bulk modulus is a single crystal's, in the limit of zero pressure. The minimum conductivity is Cahill's estimate of what vibrations alone would carry in the same solid fully disordered, at high temperature, and isn't the crystal's.", "An elastically stable crystal can still have unstable vibrations.", "The values leave out spin–orbit coupling.", "The remaining notes are on the crystal's structure and ground state.", "In a wide-gap oxide of Ti, V, Nb, Ta, Mo or W, the gap in r²SCAN is typically 0 to 15% below the measured edge of absorption, by our tests."], "structure": {"cell": {"a": 5.635, "b": 5.657, "c": 8.425, "alpha": 101.3, "beta": 109.23, "gamma": 102.13}, "sites": [["Na", "1a", 0, 0, 0], ["Na", "1g", 0, 0.5, 0.5], ["Na", "2i", 0.1947, 0.4873, 0.9042], ["Na", "2i", 0.1977, 0.0019, 0.3974], ["Na", "2i", 0.378, 0.49, 0.2918], ["W", "2i", 0.3974, 0.9978, 0.793], ["O", "2i", 0.0642, 0.7796, 0.7585], ["O", "2i", 0.2402, 0.2107, 0.6841], ["O", "2i", 0.2602, 0.7864, 0.1563], ["O", "2i", 0.4076, 0.7802, 0.5995], ["O", "2i", 0.4222, 0.1923, 0.0363]], "relaxed_in": "r²SCAN", "starting_structure": "a calculated one from the Materials Project"}, "values": {"bulk_modulus_GPa": 69.8, "shear_modulus_GPa": 48.1, "young_modulus_GPa": 117, "poisson_ratio": 0.22, "elastically_stable": true, "elastic_constants_GPa": {"C11": 164, "C12": 25.1, "C13": 34.1, "C22": 140, "C23": 30.6, "C33": 149, "C44": 45.6, "C55": 45.0, "C66": 38.8, "C14": -0.6, "C15": -1.3, "C16": -0.7, "C24": 12.0, "C25": -0.7, "C26": 5.2, "C34": -5.8, "C35": 8.9, "C36": 6.5, "C45": 9.4, "C46": -0.7, "C56": -1.6}, "density_g_per_cm3": 4.98, "hydrostatic_bulk_modulus_GPa": 69.3, "bulk_modulus_bounds_GPa": [69.3, 70.2], "shear_modulus_bounds_GPa": [46.2, 50.1], "universal_anisotropy_index": 0.43, "bulk_over_shear_modulus": 1.45, "young_moduli_along_x_y_z_GPa": [153, 127, 132], "linear_compressibilities_along_x_y_z_per_TPa": [4.28, 5.47, 4.69], "longitudinal_sound_speed_km_per_s": 5.19, "transverse_sound_speed_km_per_s": 3.11, "mean_sound_speed_km_per_s": 3.44, "debye_temperature_K": 449, "minimum_lattice_thermal_conductivity_W_per_m_K": 1.2}, "ground_state": {"method": "r²SCAN", "program": "our DFT code", "energy_above_hull_meV_per_atom": 0, "magnetic_order": "none"}, "notes_on_the_results": {"notes": ["The remaining notes are on the crystal's structure and ground state.", "An estimate puts this formula's other structure higher. It rests on a stored DFT result in VASP's r²SCAN+rVV10, shifted by a fit to the scale of our DFT code's r²SCAN. Only the shift depends on a structure that a learned potential relaxed."]}, "run_times": {"this_property": ["Our DFT code, r²SCAN relaxation in a fixed cell for the elastic constants, 13 runs (20 atoms, 84 k-points): from 17 s (2 steps) to 95 s (5 steps) on 4 vCPUs, summing to 12 min."]}}